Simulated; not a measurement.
{"formula": "Hg2InCl", "space_group": "Cmcm", "property": "optical response and colour of a metal", "method": {"name": "r²SCAN+rVV10", "program": "dft", "known_error": "In our tests on 21 metals, its reflectance near 633 nm missed the measured one by 4 percentage points in the median, but by 19 to 28 in copper, TiN and AuAl₂, and in an earlier test by 38 in VN."}, "notes": ["The spectrum is that of independent particles, without local fields or spin–orbit coupling. The free electrons' damping isn't calculated, but taken as 0.1 eV. The transitions between bands are smeared by 0.1 eV, and their lifetimes, which would smooth peaks and dips, are left out.", "A reflectance is a flat surface's at normal incidence, and the colour is that of its mirror reflection in daylight. They and ε are means over polarisations. The film is free-standing and has that mean ε, and the sunlight is AM1.5G. The sphere is far smaller than the wavelength, and a value for a range is a mean over photon energy.", "The lowest plasmon is taken as the first energy at which ε₁ rises through zero with an ε₂ under 2, or under 5 if that zero is sharp. The strongest peak of energy loss can lie far higher."], "values": {"unscreened_plasma_energy_of_free_electrons_eV": 3.15, "least_unscreened_plasma_energy_over_polarisations_eV": 0.99, "polarisation_of_plasmon_and_onset": "along c", "lowest_plasmon_eV": 1.1, "interband_onset_eV": null, "width_of_clear_window_above_plasmon_eV": 0.41, "reflectance_percent": {"450 nm": 59, "550 nm": 57, "633 nm": 51, "650 nm": 49}, "permittivity_at_633_nm": {"ε1": 26, "ε2": 20}, "interband_ε2": {"0.5 eV": 10, "0.75 eV": 1.9, "1 eV": 0.76, "1.25 eV": 0.38, "1.5 eV": 0.66, "2 eV": 22, "3 eV": 14, "5 eV": 4.9}, "colour_CIELAB": {"L*": 80, "a*": -3, "b*": -3, "C*": 4}, "sunlight_absorbed_by_an_opaque_piece_percent": 53, "daylight_through_a_10_nm_film_percent": 16, "width_of_hyperbolic_range_eV": 0.52, "absorption_of_a_small_sphere_in_water_um2_per_um3": {"400 to 700 nm": 10, "700 to 1350 nm": 4.7}, "mean_interband_ε2_from_800_to_2500_nm": 1.7}, "structure": {"cell": {"a": 4.189, "b": 23.169, "c": 4.405}, "sites": [["Hg", "4c", 0, 0.0605, 0.25], ["Hg", "4c", 0, 0.4408, 0.25], ["In", "4c", 0, 0.8255, 0.25], ["Cl", "4c", 0, 0.7045, 0.25]], "relaxed_in": "r²SCAN+rVV10", "starting_structure": "a calculated one from the Alexandria database"}, "ground_state": {"method": "r²SCAN+rVV10", "program": "dft", "energy_above_hull_meV_per_atom": 27, "magnetic_order": "none"}, "notes_on_the_results": {"notes": ["The free electrons' plasma energy is 3.15 eV (3.6 along a, 1.0 along b and 4.0 along c). The plasmon is given for light polarised along c, where the crystal conducts best. With the transitions between bands, the lowest plasmon lies at 1.10 eV, where that polarisation's ε₁ rises through zero and ε₂, with the free electrons' part, is 1.5. By axis, the lowest plasmons are: 1.03 eV along a, 6.38 eV (a zero at 0.20 eV is too damped) along b and 1.10 eV along c.", "Up to 8 eV, the mean ε₂ of the transitions between bands has local peaks of 26 at 2.3 eV and 6.3 at 4.6 eV. For light polarised along c, the ε₂ of the transitions between bands is already over 1 at 0.3 eV, the lowest energy that is looked at, so no onset is given. But it falls under 1 higher up. Counting only energies below 5 eV, it stays there longest from 0.88 eV, and that stretch ends at 1.51 eV. It stays under 1 from the plasmon up to 1.51 eV, which is a clear window of 0.41 eV.", "At 633 nm, by axis, ε is 29 + 29i along a, 22 + 4.6i along b and 26 + 25i along c. Depending on the polarisation, it reflects 56% along a, 43% along b and 54% along c, a contrast of 13 points.", "Between 0.5 and 5 eV, a small sphere of it in water absorbs with its most prominent peak at 1.02 eV, where its cross-section for each volume is 24 μm² per μm³ and ε is −3.5 + 1.9i for the polarisation that absorbs most. By 5 eV that cross-section has risen further, to 103. The sphere's plasmon needs ε₁ near −3.5 and a small ε₂.", "From 0.54 eV to 1.06 eV the crystal is hyperbolic: ε₁ is negative for one polarisation and positive for another, and in both larger in size than ε₂. The loss matters least at 0.76 eV, where ε is −15 + 5.1i along a, 9.1 + 1.4i along b and −20 + 5.6i along c. Its lower end is set by the positive ε₁, and just beyond it ε is 4.6 + 4.6i along b. Its upper end is set by the negative ε₁, and just beyond it ε is −1.3 + 1.7i along c."]}, "run_times": {"this_property": ["r²SCAN+rVV10 single point with independent-particle optics (8 atoms, 384 k-points, 192-point k-mesh for the optics, 121 bands, k·p interpolation between the k-points): 79 s on 4 vCPUs (Intel Xeon)."]}}